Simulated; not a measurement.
{"formula": "CaSn2S5", "space_group": "Pmmn", "property": "phonon spectrum", "method": {"name": "harmonic phonons by finite displacements in r²SCAN+rVV10", "program": "Our DFT code for the forces and phonopy 4.13 for the interpolation, with our own scripts for the force constants and sums", "known_error": "In our tests of r²SCAN, 11 of 136 crystals with a measured structure had an imaginary mode, and in 7 crystals whose lowest mode was at 20i to 73i cm⁻¹, VASP's lay within 9 cm⁻¹ of it."}, "notes": ["The LO–TO splitting is from Born charges and ε∞ found by perturbation theory in our DFT code with r²SCAN.", "The optical frequencies at Γ are without the shift of the longitudinal modes.", "The zone's boundary is listed only where a wave doubles the cell.", "A negative frequency is an imaginary one.", "Wavevectors q are in the reciprocal axes of the conventional cell.", "The values leave out spin–orbit coupling.", "The remaining notes are on the crystal's structure and ground state.", "The gap in r²SCAN+rVV10 is typically 20 to 30% too narrow, by our tests."], "caution": "Some of these results are doubtful; see the notes after them.", "structure": {"origin_choice": 2, "cell": {"a": 3.815, "b": 17.381, "c": 6.462}, "sites": [["Ca", "2a", 0.25, 0.25, 0.0327], ["Sn", "4e", 0.25, 0.6245, 0.4892], ["S", "2b", 0.25, 0.75, 0.303], ["S", "4e", 0.25, 0.066, 0.6835], ["S", "4e", 0.25, 0.6396, 0.8456]], "relaxed_in": "r²SCAN+rVV10", "starting_structure": "a calculated one from the Alexandria database"}, "values": {"has_imaginary_modes": null, "highest_frequency_cm-1": 427, "optical_frequencies_at_gamma_cm-1": [22, 26, 27, 36, 49, 54, 58, 67, 70, 71, 81, 97, 105, 107, 110, 128, 128, 137, 143, 144, 144, 167, 169, 215, 219, 233, 233, 237, 250, 276, 277, 307, 308, 315, 316, 323, 324, 326, 328, 348, 371, 394, 398, 406, 407], "highest_longitudinal_frequency_at_gamma_cm-1": 427, "frequencies_at_zone_boundary_cm-1": {"q = (0, 0, 1/2)": [6, 35, 35, 41, 41, 43, 53, 54, 54, 62, 62, 80, 80, 81, 83, 83, 95, 111, 136, 136, 138, 138, 144, 145, 190, 193, 198, 206, 231, 231, 232, 244, 286, 290, 308, 309, 316, 317, 323, 323, 329, 329, 342, 347, 401, 407, 423, 426], "q = (0, 1/2, 0)": [7, 7, 17, 17, 26, 26, 45, 45, 54, 54, 69, 69, 76, 76, 107, 107, 116, 116, 128, 128, 141, 141, 144, 144, 168, 168, 217, 217, 233, 233, 251, 251, 276, 276, 308, 308, 316, 316, 325, 325, 328, 328, 371, 371, 397, 397, 407, 407], "q = (0, 1/2, 1/2)": [31, 31, 35, 35, 45, 45, 46, 46, 60, 60, 69, 69, 80, 80, 87, 87, 104, 104, 136, 136, 138, 138, 144, 144, 192, 192, 201, 201, 231, 231, 239, 239, 287, 287, 308, 308, 316, 316, 323, 323, 329, 329, 345, 345, 404, 404, 425, 425], "q = (1/2, 1/2, 0)": [49, 49, 70, 70, 81, 81, 86, 86, 91, 91, 92, 92, 120, 120, 125, 125, 135, 135, 149, 149, 157, 157, 168, 168, 213, 213, 216, 216, 238, 238, 249, 249, 285, 285, 311, 311, 314, 314, 314, 314, 352, 352, 352, 352, 392, 392, 394, 394], "q = (1/2, 1/2, 1/2)": [50, 50, 71, 71, 73, 73, 78, 78, 90, 90, 107, 107, 115, 115, 129, 129, 142, 142, 152, 152, 152, 152, 157, 157, 204, 204, 218, 218, 242, 242, 262, 262, 276, 276, 311, 311, 313, 313, 315, 315, 349, 349, 355, 355, 388, 388, 392, 392], "q = (1/2, 0, 1/2)": [51, 51, 71, 71, 73, 73, 82, 82, 85, 85, 104, 104, 120, 120, 128, 128, 142, 142, 150, 150, 153, 153, 157, 157, 204, 204, 218, 218, 242, 242, 261, 261, 276, 276, 311, 311, 314, 314, 314, 314, 349, 349, 355, 355, 388, 388, 392, 392], "q = (1/2, 0, 0)": [52, 52, 70, 70, 81, 81, 82, 82, 87, 87, 98, 98, 120, 120, 125, 125, 135, 135, 149, 149, 157, 157, 168, 168, 213, 213, 216, 216, 238, 238, 249, 249, 285, 285, 311, 311, 314, 314, 314, 314, 352, 352, 352, 352, 392, 392, 394, 394]}, "dispersion_cm-1": {"(ζ, 0, 0)": {"ζ = 0": [0, 0, 0, 22, 26, 27, 36, 49, 54, 58, 70, 71, 72, 81, 97, 105, 107, 110, 128, 128, 137, 143, 144, 144, 167, 169, 215, 219, 233, 237, 250, 253, 276, 277, 308, 315, 316, 323, 324, 326, 328, 348, 361, 371, 394, 398, 406, 407], "ζ = 1/24*": [-3, 6, 16, 24, 28, 31, 36, 51, 54, 61, 71, 74, 74, 81, 97, 104, 107, 108, 126, 131, 140, 140, 145, 149, 167, 169, 214, 217, 235, 237, 248, 253, 276, 277, 309, 316, 316, 323, 324, 326, 328, 348, 361, 371, 394, 398, 406, 407], "ζ = 1/4*": [36, 36, 39, 43, 59, 59, 68, 70, 72, 82, 86, 102, 104, 105, 110, 113, 116, 136, 138, 139, 151, 159, 170, 178, 186, 186, 202, 203, 230, 230, 255, 256, 278, 279, 312, 313, 318, 319, 319, 320, 339, 348, 360, 365, 394, 394, 399, 399], "ζ = 1/2": [52, 52, 70, 70, 81, 81, 82, 82, 87, 87, 98, 98, 120, 120, 125, 125, 135, 135, 149, 149, 157, 157, 168, 168, 213, 213, 216, 216, 238, 238, 249, 249, 285, 285, 311, 311, 314, 314, 314, 314, 352, 352, 352, 352, 392, 392, 394, 394]}, "(0, ζ, 0)": {"ζ = 0": [0, 0, 0, 22, 26, 30, 36, 49, 54, 58, 67, 70, 71, 82, 105, 107, 110, 124, 128, 128, 137, 143, 144, 144, 167, 169, 215, 219, 233, 233, 250, 252, 276, 277, 307, 308, 315, 316, 324, 326, 327, 328, 371, 371, 396, 398, 406, 407], "ζ = 1/6*": [-1, 6, 9, 19, 24, 34, 35, 49, 53, 58, 67, 70, 71, 81, 105, 107, 111, 123, 128, 128, 138, 143, 144, 144, 167, 169, 215, 218, 233, 233, 250, 252, 276, 277, 307, 308, 315, 316, 324, 326, 327, 328, 371, 371, 397, 398, 407, 407], "ζ = 1/4*": [-1, 9, 12, 18, 23, 33, 37, 50, 52, 57, 68, 70, 72, 80, 106, 107, 112, 122, 128, 128, 139, 142, 144, 144, 167, 168, 215, 218, 233, 233, 250, 252, 276, 277, 307, 308, 316, 316, 324, 326, 327, 328, 371, 371, 397, 398, 407, 407], "ζ = 1/2": [7, 7, 17, 17, 26, 26, 45, 45, 54, 54, 69, 69, 76, 76, 107, 107, 116, 116, 128, 128, 141, 141, 144, 144, 168, 168, 217, 217, 233, 233, 251, 251, 276, 276, 308, 308, 316, 316, 325, 325, 328, 328, 371, 371, 397, 397, 407, 407]}, "(0, 0, ζ)": {"ζ = 0": [0, 0, 0, 22, 26, 27, 36, 49, 54, 58, 67, 70, 71, 81, 97, 106, 107, 118, 128, 128, 137, 143, 144, 144, 167, 174, 215, 222, 233, 233, 237, 250, 276, 293, 307, 308, 315, 316, 323, 324, 326, 329, 348, 371, 394, 398, 407, 427], "ζ = 1/6*": [-5, 13, 27, 28, 29, 37, 39, 50, 52, 60, 62, 66, 74, 84, 96, 100, 103, 110, 131, 131, 139, 142, 144, 144, 173, 178, 211, 219, 232, 232, 236, 247, 279, 292, 307, 309, 316, 316, 323, 324, 326, 330, 346, 360, 396, 402, 412, 427], "ζ = 1/4*": [-3, 20, 30, 30, 41, 43, 48, 51, 52, 57, 61, 63, 76, 85, 93, 96, 99, 109, 133, 134, 138, 140, 144, 145, 178, 182, 208, 216, 232, 232, 235, 246, 281, 292, 307, 309, 316, 317, 324, 324, 326, 331, 345, 354, 398, 404, 417, 427], "ζ = 1/2": [6, 35, 35, 41, 41, 43, 53, 54, 54, 62, 62, 80, 80, 81, 83, 83, 95, 111, 136, 136, 138, 138, 144, 145, 190, 193, 198, 206, 231, 231, 232, 244, 286, 290, 308, 309, 316, 317, 323, 323, 329, 329, 342, 347, 401, 407, 423, 426]}}, "density_of_states": {"bin_width_cm-1": 25, "percent_of_modes": [1, 6, 10, 10, 8, 8, 7, 4, 4, 5, 3, 4, 12, 5, 4, 5, 3, 0], "percent_imaginary": "<0.1"}, "mean_frequency_cm-1": null, "zero_point_energy_meV_per_atom": null, "vibrational_entropy_J_per_K_mol_atoms": null, "isochoric_heat_capacity_J_per_K_mol_atoms": null}, "ground_state": {"method": "r²SCAN+rVV10", "program": "our DFT code", "energy_above_hull_meV_per_atom": 125, "magnetic_order": "none"}, "notes_on_the_results": {"notes": ["The force constants are from frozen waves at 8 distinct wavevectors, on a superlattice that is at least 7 Å across. One more wave was calculated, where the interpolation was imaginary.", "It isn't settled whether any mode is imaginary. The lowest calculated mode is 1i cm⁻¹ at q = (0, 0, 1/5). That mode's stiffness is within the calculation's noise of zero. It has 52% of its kinetic energy on Sn and 38% on S, and moves the atoms mostly along b.", "The sums over the modes don't count as values, since they need every mode to be real, which is in doubt. With every imaginary mode taken as a real one of the same size, the sums over the zone give a mean frequency of 199 cm⁻¹, a zero-point energy of 37.0 meV per atom, and at 298 K an entropy of 32.7 and a heat capacity of 22.7 J/(K·mol of atoms). The lowest gap in the spectrum runs from 222 to 229 cm⁻¹.", "The dispersion's lines are in the reciprocal axes of the conventional cell, and run from Γ up to the wave that doubles the primitive cell. A point with * is interpolated, which is least sure for the lowest branches, and can make a real mode imaginary. At ζ = 0 the longitudinal modes have their shift for that direction. On a superlattice under 10 Å across, a low mode with * can be off by half or more, as one was in our test of HfVGe. A mode with * that lies below the lowest calculated one may be the interpolation's own error. Here the interpolation may well make the lowest modes too soft.", "The remaining notes are on the crystal's structure and ground state.", "Another structure of this formula, one from the Materials Project in space group Pbam, lies 48 meV per atom below the crystal."]}, "run_times": {"this_property": ["Our DFT code, r²SCAN+rVV10 single point, 2 runs (16 atoms): 42 s (80 k-points) and 45 s (64 k-points) on 4 vCPUs (Intel Xeon).", "Our DFT code, r²SCAN+rVV10 single point, 74 runs: from 7 s (16 atoms, 64 k-points) to 1.9 min (80 atoms, 16 k-points) on 16 vCPUs, summing to 34 min.", "Our DFT code, r²SCAN DFPT permittivity and Born charges with their ground state (16 atoms, 36 k-points, 180-point k-mesh for the density and further k-points of its own for the field's response): 2.1 min on 16 vCPUs (Intel Xeon).", "phonopy, phonon spectrum and thermal properties from given force constants (16 atoms): 5 s on 4 vCPUs (Intel Xeon).", "phonopy, phonon density of states from given force constants (16 atoms): 2 s on 4 vCPUs (Intel Xeon).", "phonopy, phonon dispersion from given force constants (16 atoms): 3 s on 4 vCPUs (Intel Xeon).", "Together these used 9.7 vCPU-hours."]}}